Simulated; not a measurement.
{"formula": "BaSbF7", "space_group": "P-1", "property": "band gap", "method": {"name": "HSE06, without phonons or spin–orbit coupling, but for the values that name the coupling", "program": "dft", "known_error": "In our tests on ten ionic halides to which it gave 4 to 6 eV, HSE06 was 1.1 to 2.6 eV narrower than the measured band gap."}, "notes": ["The change that spin–orbit coupling makes to the gap is from HSE06 made self-consistent with it.", "Coordinates of k are in the reciprocal axes of the conventional cell."], "structure": {"cell": {"a": 4.814, "b": 7.635, "c": 7.823, "alpha": 107.24, "beta": 102.82, "gamma": 90.29}, "sites": [["Ba", "2i", 0.1641, 0.3441, 0.2804], ["Sb", "2i", 0.3541, 0.1822, 0.7834], ["F", "2i", 0.0667, 0.0553, 0.8434], ["F", "2i", 0.1143, 0.1814, 0.5569], ["F", "2i", 0.2111, 0.4054, 0.9062], ["F", "2i", 0.2892, 0.5657, 0.6055], ["F", "2i", 0.3516, 0.6897, 0.2654], ["F", "2i", 0.4107, 0.8027, 0.9815], ["F", "2i", 0.4892, 0.9537, 0.6758]], "relaxed_in": "r²SCAN", "starting_structure": "a guess, made by putting other elements into another crystal's structure, and relaxing or resizing it with learned potentials"}, "values": {"band_gap_eV": 5.66, "gap_type": "direct", "valence_top_at": "Γ", "conduction_bottom_at": "Γ", "least_direct_gap_eV": 5.66, "band_gap_with_spin_orbit_eV": 5.66, "least_direct_gap_with_spin_orbit_eV": 5.66}, "ground_state": {"method": "r²SCAN", "program": "dft", "energy_above_hull_meV_per_atom": 0, "band_gap_eV": 4.34, "band_gap_with_spin_orbit_eV": 4.34, "magnetic_order": "none"}, "notes_on_the_results": {"notes": ["The valence bands are as high at the zone-boundary point k = (0, 0.5, 0), to within 0.01 eV."]}, "run_times": {"this_property": ["HSE06 single point with band energies (18 atoms, 20 k-points, bands at 6 k-points): 20 s on 16 vCPUs (AMD EPYC).", "HSE06 single point (18 atoms, 16 k-points): 10 s on 16 vCPUs (AMD EPYC).", "HSE06+SOC single point (18 atoms, 16 k-points): 85 s on 16 vCPUs (AMD EPYC).", "Together these used 31 vCPU-minutes."]}}